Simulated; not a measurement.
{"formula": "YHf2Rh2", "space_group": "I4/mmm", "property": "Bader charges", "method": {"name": "r²SCAN, with Bader's analysis of the density", "program": "our DFT code", "known_error": "In our tests on over 100 crystals, our DFT code's and VASP's mean charges of an element differed by 0.01 e in the median, and by about 0.3 e at most, in perchlorates, where our DFT code's match a calculation with all the electrons."}, "notes": ["A Bader charge is not an oxidation state: in a salt it's usually smaller, and in an alloy it also counts how the atoms share the space.", "Our own script averages the atoms' charges, and gives any maximum of the density on a bond between two like atoms of a non-metal or metalloid to those atoms.", "Electrons between the atoms, as in an electride, count as an atom's unless the density has a maximum there.", "The values leave out spin–orbit coupling."], "structure": {"cell": {"a": 4.45, "c": 10.823}, "sites": [["Y", "2a", 0, 0, 0], ["Hf", "4d", 0, 0.5, 0.25], ["Rh", "4e", 0, 0, 0.3823]], "relaxed_in": "r²SCAN", "starting_structure": "a calculated one from the Alexandria database"}, "values": {"mean_charges_e": {"Y": 1.68, "Hf": 1.27, "Rh": -2.11}, "mean_basin_volumes_Å3": {"Y": 17.5, "Hf": 16.3, "Rh": 28.5}}, "ground_state": {"method": "r²SCAN", "program": "our DFT code", "energy_above_hull_meV_per_atom": 84, "magnetic_order": "none"}, "run_times": {"this_property": ["Our DFT code, r²SCAN single point with Bader charges (5 atoms, 864 k-points): 20 s on 4 vCPUs (Intel Xeon)."]}}